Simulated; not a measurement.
{"formula": "Pd7BiSb2", "space_group": "I4/mmm", "property": "plasma frequency and Fermi velocity", "method": {"name": "r²SCAN", "program": "The DFT code and BoltzTraP2 26.3.1", "known_error": "In our tests on 28 metals, its plasma frequencies missed the measured ones by 13% in the median and were mostly too high, most of all in the magnets Fe and FeSn, at 1.7 and 2.6 times the measured."}, "notes": ["BoltzTraP2 interpolated the bands from 5026 irreducible k-points. The sums over the Fermi surface are at 300 K, without spin–orbit coupling. The plasma frequency is Drude's, unscreened. All electrons are taken to have one mean free path λ, which isn't calculated. Correlations that make electrons heavier are left out."], "structure": {"cell": {"a": 4.11, "c": 21.896}, "sites": [["Pd", "2a", 0, 0, 0], ["Pd", "4d", 0, 0.5, 0.25], ["Pd", "8g", 0, 0.5, 0.0946], ["Bi", "2b", 0, 0, 0.5], ["Sb", "4e", 0, 0, 0.1704]], "relaxed_in": "r²SCAN", "starting_structure": "a calculated one from the Alexandria database"}, "values": {"plasma_frequency_eV": 3.94, "rms_fermi_velocity_1e5_m_per_s": 4.27, "resistivity_times_mean_free_path_1e-16_ohm_m2": 16.1, "lowest_plasma_frequency_eV": 3.21, "highest_plasma_frequency_eV": 4.26, "resistivity_times_mean_free_path_along_best_axis_1e-16_ohm_m2": 13.6, "resistivity_times_mean_free_path_along_worst_axis_1e-16_ohm_m2": 25.9}, "ground_state": {"method": "r²SCAN", "program": "dft", "energy_above_hull_meV_per_atom": 71, "magnetic_order": "none"}, "notes_on_the_results": {"notes": ["The plasma frequency is 4.26 eV in the ab plane and 3.21 along c, with a root mean square of 3.94. On their own k-mesh, these sums have 0.60 states per eV and atom at the Fermi level.", "The resistivity times λ is 13.6 × 10⁻¹⁶ Ω m² in the ab plane and 25.9 along c, with a harmonic mean of 16.1."]}, "run_times": {"this_property": ["r²SCAN single point with band energies (10 atoms, 256 k-points, bands at 60 k-points): 17 s on 4 vCPUs (AMD EPYC).", "r²SCAN single point with band energies, 16 runs (10 atoms, 256 k-points): from 10 s (bands at 119 k-points) to 35 s (bands at 838 k-points) on 16 vCPUs, summing to 6.3 min.", "BoltzTraP2, band interpolation and Boltzmann transport, 5 runs (10 atoms, 7 bands): from 6 s (60 irreducible k-points) to 25 s (1,872 irreducible k-points) on 4 vCPUs (AMD EPYC), summing to 53 s.", "BoltzTraP2, band interpolation and Boltzmann transport (10 atoms, 7 bands, 5,026 irreducible k-points): 3.8 min on 32 vCPUs (AMD EPYC).", "Together these used 3.8 vCPU-hours."]}}